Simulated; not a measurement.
{"formula": "Li2NiO2", "space_group": "Immm", "property": "orbital make-up of the electronic states", "method": {"name": "r²SCAN+U (U = 2.4 eV on Ni), with Löwdin's projections of the states", "program": "our DFT code", "known_error": "In our tests on eleven compounds of Cr to Ni, VASP's U, which acts on other orbitals than our DFT code's, gave the d states 1 to 9 points more of the valence edge, in one made the lowest empty state another band's, and moved the d states' centre up by up to 0.4 eV and the anion's p down by up to 0.6 in the five where those were compared, while another choice of orbitals often changes a share by 10 to 60% of itself."}, "notes": ["Our DFT code projects the states on free atoms' orbitals, made orthogonal by Löwdin's method, and our own script averages over energy, so counts and shares are approximate.", "A shell's centre is the mean energy of the middle 80% of its filled states, over all its element's atoms, and its marks are the means around their 10% and 90% points. Its count includes its share of the bonds, so a formally empty shell has one too.", "What a shell has below the lowest energy that is counted, as in the 2s bands of N, O and F, is left out, so its count can be short.", "Energies are from the valence-band top, and states are counted down to −12 eV. A shell may have gaps between its marks, so its centre is a mean and needn't be a level. Weight in a distant band can pull a mark far out, and the centre too.", "The U lowers the filled states of the shell that it acts on and raises the empty ones, so these figures depend on its size.", "The shares of the highest filled and the lowest empty state are means over any states that are degenerate with them. Those within 0.3 eV can differ, since a flatter band nearby can outweigh that state.", "The rest of the states lies in shells that aren't named, such as most elements' outer s, or in no orbital, as between the atoms. Most metals' empty p shells aren't projected on, so their neighbours' counts and shares take in part of that weight.", "The remaining notes are on the crystal's structure and ground state.", "A real form can lie above another if it is made at high pressure or temperature. DFT can also misrank two forms, as r²SCAN puts rutile above anatase, and hcp Co above bcc.", "In a compound of low-spin Fe, Co or Ni without moments, the gap in r²SCAN+U can be too wide as well as too narrow."], "values": {"filled_shells": {"Ni 3d": {"electrons_per_atom": 8.4, "centre_eV": -1.84, "lower_mark_eV": -4.7, "upper_mark_eV": -0.4}, "O 2p": {"electrons_per_atom": 5.3, "centre_eV": -3.59, "lower_mark_eV": -5.5, "upper_mark_eV": -1.1}}, "shares_within_0.3_eV_of_the_valence_band_top_percent": {"Ni 3d": 60, "O 2p": 38, "the rest": 2}, "shares_within_0.3_eV_of_the_conduction_band_bottom_percent": {"Ni 3d": 68, "O 2p": 23, "the rest": 9}, "shares_of_the_highest_filled_state_percent": {"Ni 3d": 57, "O 2p": 42, "the rest": 1}, "shares_of_the_lowest_empty_state_percent": {"Ni 3d": 70, "O 2p": 18, "the rest": 12}}, "structure": {"cell": {"a": 2.769, "b": 3.738, "c": 8.918}, "sites": [["Li", "4i", 0, 0, 0.2995], ["Ni", "2a", 0, 0, 0], ["O", "4j", 0.5, 0, 0.1423]], "relaxed_in": "r²SCAN+U (U = 2.4 eV on Ni)", "starting_structure": "a measured one from the Crystallography Open Database"}, "ground_state": {"method": "r²SCAN+U", "program": "our DFT code", "energy_above_hull_meV_per_atom": 56, "magnetic_order": "none"}, "notes_on_the_results": {"notes": ["The remaining notes are on the crystal's structure and ground state.", "The crystal lies 56 meV per atom above another structure of this formula, one from the Materials Project in space group P-3m1."]}, "run_times": {"this_property": ["Our DFT code, r²SCAN+U single point with density of states (5 atoms, 10×10×10 k-mesh, 21×21×21 k-mesh for the density of states): 11 s on 16 vCPUs (AMD EPYC)."]}}